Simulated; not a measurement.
{"formula": "BaAl2Te4", "space_group": "Cccm", "property": "relaxed structure and formation energy", "method": {"name": "r²SCAN+rVV10", "program": "dft", "known_error": "On compounds with a large volume per atom in our tests, it missed measured formation enthalpies by 0.06 eV per atom and volumes by 1.7% on average. Its competing phases and elements may have used any of our builds. Put on one zero, their energies agreed within 0.13 meV per atom in nine of ten, but about one magnetic run in fifty ended in another state."}, "notes": ["A learned potential took the relaxation's first steps, and DFT finished it. No distortion of lower symmetry was looked for, except any that an order of spins or orbitals brings, so the crystal may be unstable against one.", "The values with spin–orbit coupling rest on a further run, with no atom moved. All the others leave it out.", "The hull is built from a list of measured and predicted phases of these elements, in the same method. Most of those were relaxed by a learned potential and then loosely by DFT, which in a few left the potential's cell as it was.", "A label such as Te1 counts that element's sites, in the structure's order.", "The formation energy is relative to bcc Ba, fcc Al and trigonal Te.", "The gap in r²SCAN+rVV10 is typically 20 to 30% too narrow, by our tests.", "With spin–orbit coupling a gap in r²SCAN+rVV10 is usually too narrow, so it needn't be nearer the real one than the gap without."], "structure": {"cell": {"a": 6.72, "b": 12.098, "c": 12.134}, "sites": [["Ba", "4a", 0, 0, 0.25], ["Al", "8l", 0.0006, 0.255, 0], ["Te", "8k", 0.25, 0.25, 0.1672], ["Te", "8l", 0.2432, 0.9173, 0]], "relaxed_in": "r²SCAN+rVV10", "before_relaxation": {"source": "a calculated one from the Alexandria database", "space_group": "Cccm", "cell": {"a": 6.775, "b": 12.297, "c": 12.353}, "sites": [["Ba", "4a", 0, 0, 0.25], ["Al", "8l", 0.001, 0.256, 0], ["Te", "8k", 0.25, 0.25, 0.166], ["Te", "8l", 0.2397, 0.9159, 0]]}}, "values": {"formation_energy_eV_per_atom": -1.06, "energy_above_hull_meV_per_atom": 0, "cohesive_energy_eV_per_atom": 3.88, "band_gap_eV": 1.96, "gap_is_direct": false, "least_direct_gap_eV": 2.03, "density_g_per_cm3": 4.72, "volume_Å3_per_atom": 35.23, "magnetic_order": "none", "formation_energy_with_spin_orbit_eV_per_atom": -1.051, "band_gap_with_spin_orbit_eV": 1.71, "least_direct_gap_with_spin_orbit_eV": 1.95, "dimensions_of_bonding": 3, "is_polar": false, "nearest_neighbours_Å": {"Al–Te": 2.62, "Ba–Te": 3.59}, "neighbours": {"Ba": "8 Te (4 at 3.59 and 4 at 3.60 Å)", "Al": "4 Te (1 at 2.62, 2 at 2.63 and 1 at 2.65 Å) [AlTe₄ tetrahedron, angles 100 to 116°]", "Te1": "2 Al at 2.63 Å (79° apart) and 2 Ba at 3.60 Å", "Te2": "2 Al at 2.62 and 2.65 Å (80° apart) and 2 Ba at 3.59 Å"}, "shortest_distances_of_other_pairs_Å": {"Al–Al": 3.35}, "lowest_mixture_of_other_formulas": [{"formula": "BaAl4Te7", "space_group": "Pmn2_1", "share_of_atoms": 0.857, "formation_energy_eV_per_atom": -0.805, "structure_is_by_analogy": true}, {"formula": "BaTe", "space_group": "Fm-3m", "share_of_atoms": 0.143, "formation_energy_eV_per_atom": -2.114, "structure_is_from": "the Materials Project"}], "energy_above_that_mixture_meV_per_atom": -68}, "measured": ["Measured on BaAl2Te4 (P4/nbm): volume 34.77 Å³/atom (diffraction)."], "notes_on_the_results": {"notes": ["Through its 8 Te, Ba shares edges with 2 Ba and 4 Al, and corners with 4 Ba and 8 Al. Through its 4 Te, Al shares edges with 2 Ba and 2 Al, and corners with 4 Ba.", "Another structure of this formula, a measured one (COD 1536649) in space group P4/nbm, lies 1 meV per atom below the crystal, which counts as a tie, and has nearly the same volume.", "The relaxed crystal is itself among the listed phases, one built by analogy with a form of BaIn₂Te₄.", "No moments survive from a start with parallel spins.", "The band gap is indirect, from the zone-boundary point k = (0, 0, 0.5) to the zone-boundary point k = (0, 1, 0). The least direct gap lies at the zone-boundary point k = (0, 1, 0). Here k is in the reciprocal axes of the conventional cell."]}, "run_times": {"relaxation_and_ground_state": ["The learned potential PET-MAD, first guess at the structure, which DFT may not use (14 atoms): 11 s on 4 vCPUs (AMD EPYC).", "r²SCAN+rVV10 single point, 2 runs (14 atoms): 11 s (18 k-points) and 22 s (24 k-points, spin-polarised) on 4 vCPUs (AMD EPYC).", "r²SCAN+rVV10 relaxation, 2 runs (14 atoms): 12 s (24 k-points, 6 steps) and 14 s (108 k-points, 2 steps) on 16 vCPUs (AMD EPYC).", "r²SCAN+rVV10 single point with band energies (14 atoms, 24 k-points, bands at 42 k-points): 13 s on 16 vCPUs (AMD EPYC).", "r²SCAN+rVV10 single point with band energies (14 atoms, 24 k-points, bands at 13 k-points): 17 s on 4 vCPUs (AMD EPYC).", "r²SCAN+rVV10+SOC single point with band energies, 2 runs (14 atoms, 18 k-points): 18 s (with a search for the band edges over many further k-points) and 22 s (bands at 11 k-points) on 16 vCPUs (AMD EPYC).", "Together these used 25 vCPU-minutes."]}}